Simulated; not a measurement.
{"formula": "Tl2CdMnF6", "space_group": "Fm-3m", "property": "magnetic ground state among collinear orders", "method": {"name": "r²SCAN+U (U = 1.7 eV on Mn)", "program": "dft", "known_error": "On oxides and halides with a U in our tests, it told rightly whether a magnet has a net moment or is an antiferromagnet in 158 of 184, missed measured ordered moments by 0.3 μB on average, and gave an order to 10 of 11 that really have none. Its competing phases and elements may have used any of our builds. Put on one zero, their energies agreed within 0.13 meV per atom in nine of ten, but about one magnetic run in fifty ended in another state."}, "notes": ["The moments are spins alone, and a site's is that within a sphere whose radius is about 0.4 of its atom's shortest bond.", "The values with spin–orbit coupling rest on a further run, with no atom moved and the spins started along c. All the others leave it out.", "In our tests on five chlorides and bromides, the gap in r²SCAN with a U was up to 1.5 eV too narrow. We have tested no fluoride, whose gap may be several eV too narrow.", "With spin–orbit coupling a gap in r²SCAN+U is usually too narrow, so it needn't be nearer the real one than the gap without."], "caution": "Some of these results are doubtful; see the notes after them.", "values": {"magnetic_order": "antiferromagnetic", "kind_of_order_is_decided_in_this_method": true, "net_moment_μB_per_formula_unit": 0.0, "site_moments_μB": {"Mn": [4.24, -4.24]}, "with_spin_orbit": {"sizes_of_spin_moments_μB": {"Mn": 4.24}}, "without_it_on_the_same_k_points": {"sizes_of_spin_moments_μB": {"Mn": 4.24}}, "list_of_orders": [{"order": "the ground state's order (spins opposed in 2/3 of the Mn–Mn pairs at 6.11 Å)", "energy_meV_per_magnetic_atom": -4.6}, {"order": "spins opposed in half of the Mn–Mn pairs at 6.11 Å", "energy_meV_per_magnetic_atom": -3.3}, {"order": "parallel spins", "energy_meV_per_magnetic_atom": 0}]}, "structure": {"cell": {"a": 8.646}, "sites": [["Tl", "8c", 0.25, 0.25, 0.25], ["Cd", "4a", 0, 0, 0], ["Mn", "4b", 0.5, 0.5, 0.5], ["F", "24e", 0.2567, 0, 0]], "relaxed_in": "r²SCAN+U (U = 1.7 eV on Mn)", "starting_structure": "a calculated one from the Alexandria database"}, "ground_state": {"method": "r²SCAN+U", "program": "dft", "energy_above_hull_meV_per_atom": 0}, "notes_on_the_results": {"notes": ["By their coarse meshes of k-points, the list's energies can be several meV off.", "Spins are opposed in 2/3 of the Mn–Mn pairs at 6.11 Å and in none at 8.65 Å. The spins form alternating (100) layers, 4.3 Å apart. With its spins parallel, the net moment is 5.00 μB per formula unit, which counts the spin outside the spheres too.", "This is the lowest state found from three collinear starts. The list's distances and energies, per Mn, are from rougher runs with fewer k-points, on the structure relaxed from parallel spins. With the two compared states relaxed and with the full k-points, this state lies 4.6 meV per Mn below parallel spins."]}}